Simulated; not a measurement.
{"formula": "Sr2NpN3", "space_group": "Cmc2_1", "property": "altermagnetism and spin splitting", "method": {"name": "r²SCAN", "program": "dft", "known_error": "Its classing of a given order agreed with a second analysis for all 137 antiferromagnets in our tests, so it is as sure as the calculated order and structure."}, "notes": ["These values belong to the calculated collinear order, which may well not be the real one, and another order would have others.", "The values leave out spin–orbit coupling.", "The remaining notes are on the crystal's structure and ground state.", "A partly filled 5f shell has several states in r²SCAN, and a calculation can end in one that is up to 0.1 eV per atom above the lowest, with another gap and another ranking of the magnetic orders.", "The moments on neptunium are the spins alone, without the orbital moment, which opposes the spin and is usually as large or larger. The real moments on neptunium, and their order, may be quite different, or they may vanish.", "r²SCAN puts the filled 5f levels of neptunium too high and the empty ones too low, so the real gap may be much wider than r²SCAN's.", "With spin–orbit coupling a gap in r²SCAN is usually too narrow, so it needn't be nearer the real one than the gap without.", "r²SCAN can choose the wrong magnetic order, or give one to a crystal that really has none."], "caution": "The crystal's structure or ground state is in some doubt; see the notes after the results.", "structure": {"cell": {"a": 14.684, "b": 5.353, "c": 5.333}, "sites": [["Sr", "8b", 0.1641, 0.2517, 0], ["Np", "4a", 0, 0.2315, 0.4937], ["N", "4a", 0, 0.1882, 0.0678], ["N", "8b", 0.1388, 0.2511, 0.4989]], "relaxed_in": "r²SCAN", "starting_structure": "a calculated one from the Open Quantum Materials Database"}, "values": {"is_altermagnet": false, "largest_spin_moment_within_a_sphere_μB": 1.76, "best_other_order_less_best_altermagnet_meV_per_magnetic_atom": -21}, "ground_state": {"method": "r²SCAN", "program": "dft", "energy_above_hull_meV_per_atom": 26, "magnetic_order": "antiferromagnetic", "kind_of_order_is_decided_in_this_method": false}, "notes_on_the_results": {"notes": ["In the calculated order, spins are parallel out to 7.56 Å, and opposed in all of the Np–Np pairs at 7.81 Å and in none at 8.27 Å. The real crystal's pattern can be another.", "It isn't an altermagnet, since a translation takes one spin's atoms to the other's, which makes the two spins' bands the same at every k-point. Of the orders that were searched, the best altermagnet lies 21 meV per Np higher. That compares the best order of each sort on the structure and k-points of the search's rougher runs, and so leaves out what each gains by relaxing.", "The remaining notes are on the crystal's structure and ground state.", "The crystal lies 26 meV per atom above another structure of this formula, one built by analogy with a form of Sr₂PaN₃, in space group C2/c.", "The magnetic order is undecided, since the lowest states are too close to rank with confidence."]}}